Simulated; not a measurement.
{"formula": "Mg2SnGeN4", "space_group": "Pmn2_1", "property": "self-trapping of a carrier as a small polaron", "of": {"carrier": "electron"}, "method": {"name": "r²SCAN supercell at one k-point, searched from several distortions in PBEsol, with the carrier's self-interaction avoided by taking its energy from an orbital of the distorted, neutral cell and its forces from a run with a twentieth of it", "program": "VASP 6.6.1, with our DFT code for the permittivities", "known_error": "In 34 cases in oxides and halides, of which only three were free holes, it agreed with measurement on whether a carrier traps itself."}, "notes": ["A starting distortion around a single atom was calculated for Sn and Ge, and for no other element.", "Only a few of the crystal's bonds and sites were distorted, so a trap elsewhere isn't ruled out.", "The values leave out spin–orbit coupling.", "The remaining notes are on the crystal's structure and ground state.", "The gap in r²SCAN is typically 20 to 30% too narrow, by our tests."], "values": {"trapping_energy_eV": 0.0}, "structure": {"cell": {"a": 6.532, "b": 5.856, "c": 5.329}, "sites": [["Mg", "4b", 0.249, 0.1658, 0], ["Sn", "2a", 0, 0.3462, 0.4962], ["Ge", "2a", 0, 0.6665, 0.9935], ["N", "2a", 0, 0.364, 0.1066], ["N", "2a", 0, 0.6693, 0.6445], ["N", "4b", 0.2337, 0.824, 0.1063]], "relaxed_in": "r²SCAN", "starting_structure": "a calculated one from the Alexandria database"}, "ground_state": {"method": "r²SCAN", "program": "our DFT code", "energy_above_hull_meV_per_atom": 19, "magnetic_order": "none"}, "notes_on_the_results": {"notes": ["The supercell has 64 atoms, and its images lie 10.3 Å apart. In that cell, at one mean-value k-point, away from Γ, VASP relaxed two starting distortions with PBEsol, in which none bound the electron, and then the likeliest of them with r²SCAN. In r²SCAN, at that k-point, the undistorted cell's lowest empty orbital is 62% on N, 24% on Sn and 10% on Ge, counting only what lies within spheres about the atoms, which would miss much of it if it is s-like.", "No self-trapped electron was found. From the likeliest starting structure it spread too far to count as localised in both functionals, even when the forces that it exerts on the atoms were artificially increased. So the trapping energy is given as 0. A large polaron, wider than the cell, isn't ruled out."]}, "run_times": {"this_property": ["Our DFT code, r²SCAN single point (16 atoms, 48 k-points): 11 s on 4 vCPUs (AMD EPYC).", "Our DFT code, r²SCAN DFPT Γ-point phonons, permittivity and Born charges with their ground state (16 atoms, 72 k-points, further k-points of its own for the field's response): 74 s on 16 vCPUs (AMD EPYC).", "pydefect, finite-size charge corrections: 2 s on 4 vCPUs (Intel Xeon)."]}}